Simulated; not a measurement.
{"step": "AlClI2* → AlI2* + Cl*", "face": "Al₃Ti(110)", "about": "Part of a network of reactions for the thermal atomic layer deposition of Al3Ti on itself. The slab was cut from the crystal at rev-vdW-DF2's lattice (a = 3.833, c = 8.610 Å), and is 8.1 Å thick, with its lowest 57% of atoms held and Al outermost. In rev-vdW-DF2 it had the lowest surface energy of 23 endings of 9 low-index faces that aren't polar, each in its smallest cell, at chemical potentials midway between those of the film's equilibria with its two neighbouring solids. In rev-vdW-DF2's tests of this slab with Cl, CO and an adatom, a finer k-mesh than the energies' moved an energy of adsorption by up to 0.03 eV (1.9%), a wider cell (where the site was the same) by 0.007 eV (0.5%), and more held layers by 0.07 eV (4.5%), where the percentages are of those energies' mean size.", "method": "Plane-wave PAW DFT in our DFT code. rev-vdW-DF2 made the structures and vibrations, from starts that learned potentials proposed, and r²SCAN+rVV10, optB88-vdW and RPBE are single points on those structures. optB88-vdW is close kin to rev-vdW-DF2, so their agreement shows little, and RPBE has no dispersion, so it binds large fragments too weakly. A star marks what is adsorbed. Each fragment is alone in its cell on a clean face, where a film that grows is crowded and rough. Energies are electronic, with no zero-point energy unless they say so. The slab is Al66Ti18, with its lowest 48 atoms held, in a cell of 1.40 nm² by 25 Å, with a dipole correction. Its k-mesh is 2×2 shifted for structures and 3×3 shifted for energies, which are extrapolated from a Gaussian smearing of 0.2 eV. Each energy had a search for lower electronic states. rev-vdW-DF2's also tested for a magnet, and the other methods have spin only where it found one. Wavenumbers are with the slab held still, so by the reduced mass the stretch of a bond to one of its atoms is too low, by up to about half where that atom is much the lighter. Reactants and products are each at their lowest found, and apart, from runs that aren't among those timed here. Free molecules and solids were relaxed in rev-vdW-DF2 too, in cells and meshes of their own, and each method has one cutoff for them and the slab. Atoms count as bonded within 1.22 times the sum of their covalent radii plus 0.1 Å, and hollows of different stacking aren't told apart.", "search": "The learned potential PET-MAD began 18 scans and 40 guesses with the bonds half made, and refined the lowest, which it also tried at 24 other places. Another learned potential climbed from 32 copies of the lowest tops. DFT tried 1 of the lowest paths, and a lower one may exist. Moves between sites and conformers are taken to be faster than the step. One calculator jumped between all these structures, which is the likely cause of any warning on its trajectory's energy.", "known_errors": ["Against 15 barriers of small molecules on Ru, Rh, Ir and NiAl, derived from measurements (three are those of functionals that match molecular beams, one of them RPBE), the mean absolute error was 0.41 eV (46% of the mean size) in rev-vdW-DF2, 0.50 (55%) in r²SCAN+rVV10, 0.35 (39%) in optB88-vdW and 0.16 (18%) in RPBE. On average rev-vdW-DF2 put the 7 from the gas 0.56 eV (77%) too low, the 5 splittings on the surface 0.29 eV (31%) too low and the 3 recombinations 0.28 eV (22%) too high. In rev-vdW-DF2, 29 differences between them of over 0.2 eV (0.87 on average) were 58% off, and 86% had the right sign. So rev-vdW-DF2 missed our pass mark (0.2 eV and 25%, with differences under 50% off and 85% right in sign). RPBE met it. Trends between faces are barely tested. No measured case had a halogen, a precursor or a large ligand, or was on Mo or a silicide.", "In all 26 whole reactions that were checked against tabulated enthalpies (of metal halides, carbonyls and RuO₄), all four methods put the way from the gaseous precursor to the film too far uphill, by a mean 1.6 to 1.9 eV a molecule (47% to 57% of the mean size). Their spread doesn't show this error, and how it's shared among the steps is unknown.", "A random 162 steps were searched again on PET-MAD alone, about three times as hard and from another seed. In rev-vdW-DF2 its top was over 0.1 eV lower (about 14% of a typical barrier) in 24, and that much higher in 11. Only 10 of the lower ones were converged saddles that lead to the products, and those were at most 0.5 eV lower.", "As a test of the program alone, VASP made r²SCAN+rVV10 single points on the same structures for 1099 steps of smaller fragments without spin. Its barriers differed from our DFT code's by a mean 0.004 eV (0.6% of their mean size), and by at most 0.03."], "outcome": "The top is a saddle that was converged on DFT's forces, with a negative curvature along its mode. DFT relaxations from its two sides gave the structures before and after it. Those could stop at 0.05 eV/Å, so either may be a shelf and no true minimum.", "top_above_the_reactants_eV": {"rev-vdW-DF2": 0.18, "r²SCAN+rVV10": 0.2, "optB88-vdW": 0.17, "RPBE": 0.16, "range": "0.04 eV, 23% of their mean size (0.03 eV without RPBE)"}, "top_above_the_free_molecule_eV": {"rev-vdW-DF2": -2.15, "r²SCAN+rVV10": -2.18, "optB88-vdW": -2.11, "RPBE": -1.16, "range": "1.02 eV, 54% of their mean size (0.07 eV without RPBE)", "signs": "agree"}, "reaction_energy_eV": {"rev-vdW-DF2": 0.12, "r²SCAN+rVV10": 0.11, "optB88-vdW": 0.12, "RPBE": 0.02, "range": "0.10 eV, of values near zero (0.01 eV without RPBE)", "signs": "too near zero to tell"}, "rates": {"about": "By transition-state theory, at kT/h over the highest in free energy of the top and the two sides, with no tunnelling, diffusion or count of equivalent paths. Where two fragments meet, a constant is per site, and is to be multiplied by both coverages. The adsorbate's atoms vibrate harmonically on a rigid slab, with imaginary modes and those under 50 cm⁻¹ raised to that, which understates the entropy of what is loosely bound.", "°C": [200, 300, 400], "forward": {"rev-vdW-DF2_zero_point_change_to_the_top_eV": -0.01, "rev-vdW-DF2_prefactor_over_the_top_at_300_°C_per_s": "4.5e+12", "log10_rate_constant_per_s": {"rev-vdW-DF2": [10.9, 11.2, 11.4], "r²SCAN+rVV10": [10.6, 11.0, 11.2], "optB88-vdW": [10.9, 11.2, 11.5], "RPBE": [11.0, 11.3, 11.5], "range": [0.4, 0.3, 0.3], "range_without_RPBE": [0.3, 0.2, 0.3]}}, "backward": {"rev-vdW-DF2_zero_point_change_to_the_top_eV": 0.0, "rev-vdW-DF2_prefactor_over_the_top_at_300_°C_per_s": "2.2e+12", "log10_rate_constant_per_s": {"rev-vdW-DF2": [11.8, 11.9, 12.0], "r²SCAN+rVV10": [11.5, 11.6, 11.7], "optB88-vdW": [11.8, 11.9, 12.0], "RPBE": [10.9, 11.2, 11.3], "range": [0.9, 0.7, 0.7], "range_without_RPBE": [0.3, 0.3, 0.3]}}, "from_the_gas": {"about": "Of an ideal gas that is trapped at every collision, and then either leaves or takes this step, on 15 sites a nm².", "collisions_per_site_and_s_at_10_Pa": [4500.0, 4100.0, 3800.0], "log10_chance_per_collision": {"rev-vdW-DF2": [0.0, 0.0, 0.0], "r²SCAN+rVV10": [0.0, 0.0, 0.0], "optB88-vdW": [0.0, 0.0, 0.0], "RPBE": [0.0, 0.0, 0.0], "range": [0.0, 0.0, 0.0], "range_without_RPBE": [0.0, 0.0, 0.0]}}}, "in_rev-vdW-DF2": {"apart": {"AlClI2*": "Al to 4 Al and 1 Ti; Cl to 1 Al; I to 1 Al (×2)", "AlI2*": "Al to 4 Al and 1 Ti; I to 1 Al (×2)", "Cl*": "Cl to 2 Al"}, "along_the_path": {"before": {"eV_against_the_top_on_the_structures_mesh": -0.17, "parting_Al1–Cl2_Å": 2.38, "bonded": "Al to 4 Al and 1 Ti; Cl to 1 Al; I to 1 Al (×2)"}, "top": {"eV_against_the_top_on_the_structures_mesh": 0.0, "parting_Al1–Cl2_Å": 3.13, "bonded": "Al to 4 Al and 1 Ti; Cl to 1 Al; I to 1 Al (×2)"}, "after": {"eV_against_the_top_on_the_structures_mesh": -0.07, "parting_Al1–Cl2_Å": 3.64, "bonded": "Al to 4 Al and 1 Ti; Cl to 2 Al; I to 1 Al (×2)"}}, "at_the_top": {"bonds_to_the_slab_Å": {"Al1–Ti(s)": [2.59], "Al1–Al(s)": [2.88, 2.9, 2.9, 2.91], "Cl2–Al(s)": [2.29], "I3–Al(s)": [2.97], "I4–Al(s)": [2.89]}, "own_bonds_Å": {"Al1–I3": 2.65, "Al1–I4": 2.68}, "bader_charge_e": -1.44, "bader_charges_e": {"Al1": 0.76, "Cl2": -0.83, "I3": -0.69, "I4": -0.69}, "work_function_eV": {"clean": 4.3, "with_it": 4.63}, "d_band_centre_of_the_bonded_atoms_when_clean_eV": 1.23, "largest_move_of_a_slab_atom_Å": 0.09, "wavenumbers_cm-1": "64i 24 33 36 63 66 75 95 143 241 283 304", "structure_Å": "Al1 0.00 0.00 1.32; Cl2 -2.24 -2.02 2.18; I3 1.55 -1.45 2.92; I4 -1.18 1.81 2.91; Ti(s) -0.03 -0.03 -1.27; Al(s) -1.40 -2.20 0.07; Al(s) 1.35 2.14 -0.05; Al(s) 1.37 -2.22 0.05; Al(s) -1.45 2.18 0.06"}}, "notes": ["No barrier was sought between the gas and its adsorbed state."], "run_times": ["a search for a fragment's poses with the learned potential PET-MAD (88 atoms): 373 s on 16 vCPUs (AMD EPYC).", "a search for a step's saddles with the learned potential PET-MAD (88 atoms): 467 s on 16 vCPUs (Intel Xeon).", "rev-vdW-DF2 search for a saddle and its ends in our DFT code, with the learned potential PET-MAD choosing the steps (88 atoms): 367 s on 16 vCPUs (Intel Xeon).", "rev-vdW-DF2 relaxation of a slab in our DFT code (84 atoms): 22 s on 16 vCPUs (AMD EPYC).", "rev-vdW-DF2 single point on a slab in our DFT code, with a search for lower electronic states, 3 runs (84 to 88 atoms): 16 to 1,366 s each on 16 vCPUs (AMD EPYC, Intel Xeon).", "r²SCAN+rVV10 single point on a slab in our DFT code, with a search for lower electronic states, 2 runs (84 to 88 atoms): 87 to 154 s each on 16 vCPUs (AMD EPYC).", "optB88-vdW single point on a slab in our DFT code, with a search for lower electronic states, 2 runs (84 to 88 atoms): 23 to 137 s each on 16 vCPUs (AMD EPYC, Intel Xeon).", "RPBE single point on a slab in our DFT code, with a search for lower electronic states, 2 runs (84 to 88 atoms): 21 to 40 s each on 16 vCPUs (AMD EPYC, Intel Xeon).", "searches for saddles and their ends with a learned potential, and not DFT (88 atoms): 36 s on one shared H100.", "rev-vdW-DF2 force constants of an adsorbate by finite differences in our DFT code (88 atoms): 245 s on 16 vCPUs (AMD EPYC)."]}